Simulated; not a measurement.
{"formula": "Ba2LaAg5O6", "space_group": "C2/m", "property": "spin–orbit splittings at the band edges", "method": {"name": "r²SCAN with spin–orbit coupling", "program": "dft", "known_error": "In our tests on 11 semiconductors with no atom heavier than tellurium, r²SCAN's split-off energies were typically 5% under the measured ones (in Carrier and Wei, arXiv:cond-mat/0403409), while its gaps are usually too narrow, and its spin splittings have had only one test against measurement (Sakano et al., arXiv:1205.3005)."}, "notes": ["The bands, and so the gap, were made self-consistent with spin–orbit coupling, with no atom moved.", "The crystal has an inversion, which with time reversal keeps every level twofold, so no band's spins are split.", "Coordinates of k are in the reciprocal axes of the conventional cell.", "The remaining notes are on the crystal's structure and ground state.", "r²SCAN puts Cu's and Ag's filled d levels too high, so such a compound's gap is typically 0.8 to 1.5 eV too narrow, and can close."], "structure": {"cell": {"a": 12.708, "b": 3.675, "c": 10.502, "beta": 103.43}, "sites": [["Ag", "2a", 0, 0, 0], ["Ag", "4i", 0.0208, 0, 0.7547], ["Ag", "4i", 0.3405, 0, 0.0597], ["Ba", "4i", 0.276, 0, 0.6986], ["La", "2d", 0, 0.5, 0.5], ["O", "4i", 0.1105, 0, 0.4394], ["O", "4i", 0.1548, 0, 0.1088], ["O", "4i", 0.3756, 0, 0.2887]], "relaxed_in": "r²SCAN", "starting_structure": "a calculated one from the Open Quantum Materials Database"}, "values": {"r²SCAN_gap_without_the_coupling_eV": 1.23, "r²SCAN_gap_with_the_coupling_eV": 1.22, "valence_top_at": "near k = (1, 0.06, −0.5)", "conduction_bottom_at": "Γ", "valence_spin_splitting_meV": 0, "valence_spin_splitting_coefficient_α_eV_Å": 0, "conduction_spin_splitting_meV": 0, "conduction_spin_splitting_coefficient_α_eV_Å": 0}, "ground_state": {"method": "r²SCAN", "program": "dft", "energy_above_hull_meV_per_atom": 91, "magnetic_order": "none"}, "notes_on_the_results": {"notes": ["Without the coupling, neither edge is a threefold level that lies clear of the other bands, so no split-off energy is given."]}, "run_times": {"this_property": ["r²SCAN+SOC single point with band energies (14 atoms, 48 k-points, with a search for the band edges over many further k-points): 24 s on 16 vCPUs (AMD EPYC)."]}}